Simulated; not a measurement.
{"formula": "YbAs", "space_group": "Fm-3m", "property": "the elastic constants, and the bulk, shear and Young's moduli", "method": {"name": "small strains, starting from the crystal as relaxed in optB88-vdW", "program": "VASP 6.6.1", "run_in": "optB88-vdW", "as_run": ["VASP strained the relaxed crystal, in optB88-vdW."], "in_general": "The cell is strained slightly along each independent direction, its atoms are relaxed, and the elastic constants are read from the stresses, in the ground state's own method and magnetic order. The moduli are Hill's means for a dense polycrystal at 0 K. They say how a perfect crystal gives at first, and nothing of when it yields or breaks. Our DFT code, VASP or ABINIT gives the forces and stresses, and our own scripts fit the constants to them. Outside our DFT code they also relax the atoms, and they correct VASP's stress for its cutoff."}, "notes": ["VASP strained the relaxed crystal, in optB88-vdW."], "caution": "Some of these results are doubtful; see the notes after them.", "values": {"bulk_modulus_in_GPa": 62, "shear_modulus_in_GPa": 31, "Young's_modulus_in_GPa": 81}, "structure": {"cell": {"a": 5.788}, "sites": [["Yb", "4a", 0, 0, 0], ["As", "4b", 0.5, 0.5, 0.5]], "relaxed_in": "optB88-vdW", "starting_structure": "a measured one from the Crystallography Open Database"}, "notes_on_the_results": {"notes": ["Elastic constants in GPa (atoms relaxed under strains of about 2%): C₁₁ = 152, C₁₂ = 16.3, C₄₄ = 17.7.", "A polycrystal, by Hill's mean: bulk modulus 61.5 GPa, shear modulus 31.5 GPa, Young's modulus 80.7 GPa, Poisson's ratio 0.28. The crystal is so anisotropic that the mean is only a rough guide, since Reuss's and Voigt's bounds put the shear modulus between 25.2 and 37.8 GPa."]}, "run_times": {"this_calculation": ["The learned potential PET-OMat, finite-difference Hessian to precondition DFT's relaxation, 2 runs (2 atoms): 1 s each on 4 vCPUs (Intel Xeon).", "VASP, optB88-vdW relaxation in a fixed cell for the elastic constants, 2 runs (2 atoms, 20×20×20 k-mesh, 1 step): 2.8 to 10 min each on 16 vCPUs (AMD EPYC).", "Together these used 3.4 vCPU-hours."]}}